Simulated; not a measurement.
{"series": "GaN with 4 X on cation sites and 4 Si on cation sites, in a cell of 48 formula units, as a film at 0% strain", "what_changes": "the element X", "about": "These values are gathered from the members' own records, and the series may have further members that aren't given here. A pair of members is compared in the methods that have both. The methods disagree on it if two put it in opposite orders, each by more than any stated margin, and it's otherwise too close to tell if one is within that margin. Signs are counted likewise. A percentage is null where the mean size is within the margin. Agreement between methods doesn't show that they're right.", "quantities": [{"quantity": "the wurtzite phase's gap, in eV", "methods_and_checks": ["DFT, from structures that the learned potential PET-MAD proposed. Each semilocal functional has its own relaxations, and any other method is a single point on those of r²SCAN+rVV10. A film is a bulk cell, strained from its own composition's stress-free wurtzite phase. The gap counts a defect's level. The nearest checks against measurements follow. The HSE06 gap, against AlScN, AlBN, AlYN and ZnMgO films: 12% off on 13 values (mark 10%); the changes are 39% off; 7 of 8 go the right way. This missed our marks."], "members": [{"member": "Mg", "r²SCAN+rVV10": 2.25, "r²SCAN": 2.25, "PBEsol": 1.76, "LDA": 1.99, "HSE06": 3.15}, {"member": "Ca", "r²SCAN+rVV10": 2.02, "r²SCAN": 2.02, "PBEsol": 1.56, "LDA": 1.78, "HSE06": 2.94}, {"member": "Zn", "r²SCAN+rVV10": 1.99, "r²SCAN": 2.0, "PBEsol": 1.53, "LDA": 1.75, "HSE06": 2.92}], "agreement": {"margin": 0.03, "all methods": {"on_each_member's_sign": {"agree": 3, "disagree": 0}, "on_each_pair's_order": {"agree": 2, "disagree": 0, "too_close_to_tell": 1}}, "r²SCAN against r²SCAN+rVV10": {"on_each_member's_sign": {"agree": 3, "disagree": 0}, "on_each_pair's_order": {"agree": 2, "disagree": 0, "too_close_to_tell": 1}, "mean_difference": 0.00333, "mean_absolute_difference_as_percent_of_the_mean_size": 0.2, "mean_absolute_difference_in_changes_between_members_as_percent_of_their_mean_size": 3.8}, "PBEsol against r²SCAN+rVV10": {"on_each_member's_sign": {"agree": 3, "disagree": 0}, "on_each_pair's_order": {"agree": 2, "disagree": 0, "too_close_to_tell": 1}, "mean_difference": -0.47, "mean_absolute_difference_as_percent_of_the_mean_size": 22.5, "mean_absolute_difference_in_changes_between_members_as_percent_of_their_mean_size": 11.5}, "LDA against r²SCAN+rVV10": {"on_each_member's_sign": {"agree": 3, "disagree": 0}, "on_each_pair's_order": {"agree": 2, "disagree": 0, "too_close_to_tell": 1}, "mean_difference": -0.247, "mean_absolute_difference_as_percent_of_the_mean_size": 11.8, "mean_absolute_difference_in_changes_between_members_as_percent_of_their_mean_size": 7.7}, "HSE06 against r²SCAN+rVV10": {"on_each_member's_sign": {"agree": 3, "disagree": 0}, "on_each_pair's_order": {"agree": 2, "disagree": 0, "too_close_to_tell": 1}, "mean_difference": 0.917, "mean_absolute_difference_as_percent_of_the_mean_size": 43.9, "mean_absolute_difference_in_changes_between_members_as_percent_of_their_mean_size": 11.5}}}, {"quantity": "the barrier to uniform reversal by the layered hexagonal structure, in meV per formula unit", "methods_and_checks": ["DFT, from structures that the learned potential PET-MAD proposed. Each semilocal functional has its own relaxations, and any other method is a single point on those of r²SCAN+rVV10. A film is a bulk cell, strained from its own composition's stress-free wurtzite phase. A barrier is its top over the starting state, so it leaves out the larger climb from any lower structure on the way. Barriers have no measured values. The nearest checks against measurements follow, for r²SCAN+rVV10. The steepest slope of a uniform reversal's energy against its polarisation, in stress-free cells, against alloy films' coercive fields: 4.0 times as large on 9 values (mark 50%). This missed our marks. In clamped AlScN it's 6 times. Films switch by nuclei and moving walls. That slope's relative changes, against those of coercive fields: the changes are 39% off; 12 of 14 go the right way. This met our marks."], "members": [{"member": "Mg", "r²SCAN+rVV10": 543.8, "r²SCAN": 538.9, "PBEsol": 515.7, "LDA": 537.8, "HSE06": 547.6}, {"member": "Ca", "r²SCAN+rVV10": 547.8, "r²SCAN": 542.0, "PBEsol": 515.6, "LDA": 536.5, "HSE06": 553.9}, {"member": "Zn", "r²SCAN+rVV10": 553.8, "r²SCAN": 548.3, "PBEsol": 523.6, "LDA": 547.8, "HSE06": 558.5}], "agreement": {"margin": 2.0, "all methods": {"on_each_member's_sign": {"agree": 3, "disagree": 0}, "on_each_pair's_order": {"agree": 2, "disagree": 0, "too_close_to_tell": 1}}, "r²SCAN against r²SCAN+rVV10": {"on_each_member's_sign": {"agree": 3, "disagree": 0}, "on_each_pair's_order": {"agree": 3, "disagree": 0}, "mean_difference": -5.4, "mean_absolute_difference_as_percent_of_the_mean_size": 1.0, "mean_absolute_difference_in_changes_between_members_as_percent_of_their_mean_size": 9.0}, "PBEsol against r²SCAN+rVV10": {"on_each_member's_sign": {"agree": 3, "disagree": 0}, "on_each_pair's_order": {"agree": 2, "disagree": 0, "too_close_to_tell": 1}, "mean_difference": -30.2, "mean_absolute_difference_as_percent_of_the_mean_size": 5.5, "mean_absolute_difference_in_changes_between_members_as_percent_of_their_mean_size": 41.0}, "LDA against r²SCAN+rVV10": {"on_each_member's_sign": {"agree": 3, "disagree": 0}, "on_each_pair's_order": {"agree": 2, "disagree": 0, "too_close_to_tell": 1}, "mean_difference": -7.77, "mean_absolute_difference_as_percent_of_the_mean_size": 1.4, "mean_absolute_difference_in_changes_between_members_as_percent_of_their_mean_size": 53.0}, "HSE06 against r²SCAN+rVV10": {"on_each_member's_sign": {"agree": 3, "disagree": 0}, "on_each_pair's_order": {"agree": 3, "disagree": 0}, "mean_difference": 4.87, "mean_absolute_difference_as_percent_of_the_mean_size": 0.9, "mean_absolute_difference_in_changes_between_members_as_percent_of_their_mean_size": 23.0}}}, {"quantity": "the barrier on the lowest free path found, in meV per formula unit", "methods_and_checks": ["DFT, from structures that the learned potential PET-MAD proposed. Each semilocal functional has its own relaxations, and any other method is a single point on those of r²SCAN+rVV10. A film is a bulk cell, strained from its own composition's stress-free wurtzite phase. A barrier is its top over the starting state, so it leaves out the larger climb from any lower structure on the way. On a free path the rows of atoms needn't reverse in step, so its barrier depends on the cell's size. The main method is r²SCAN+rVV10. The other methods have only the saddle that is highest in the main one. Barriers have no measured values. The nearest checks against measurements follow, for r²SCAN+rVV10. The steepest slope of a uniform reversal's energy against its polarisation, in stress-free cells, against alloy films' coercive fields: 4.0 times as large on 9 values (mark 50%). This missed our marks. In clamped AlScN it's 6 times. Films switch by nuclei and moving walls. That slope's relative changes, against those of coercive fields: the changes are 39% off; 12 of 14 go the right way. This met our marks."], "members": [{"member": "Mg", "r²SCAN+rVV10": 107.5, "r²SCAN": 101.8, "PBEsol": 101.1, "LDA": 107.8, "HSE06": 99.5}, {"member": "Ca", "r²SCAN+rVV10": 99.9, "r²SCAN": 94.8, "PBEsol": 93.5, "LDA": 99.5, "HSE06": 93.5}, {"member": "Zn", "r²SCAN+rVV10": 109.3, "r²SCAN": 102.8, "PBEsol": 102.7, "LDA": 110.4, "HSE06": 100.0}], "agreement": {"margin": 2.0, "all methods": {"on_each_member's_sign": {"agree": 3, "disagree": 0}, "on_each_pair's_order": {"agree": 2, "disagree": 0, "too_close_to_tell": 1}}, "r²SCAN against r²SCAN+rVV10": {"on_each_member's_sign": {"agree": 3, "disagree": 0}, "on_each_pair's_order": {"agree": 2, "disagree": 0, "too_close_to_tell": 1}, "mean_difference": -5.77, "mean_absolute_difference_as_percent_of_the_mean_size": 5.5, "mean_absolute_difference_in_changes_between_members_as_percent_of_their_mean_size": 14.9}, "PBEsol against r²SCAN+rVV10": {"on_each_member's_sign": {"agree": 3, "disagree": 0}, "on_each_pair's_order": {"agree": 2, "disagree": 0, "too_close_to_tell": 1}, "mean_difference": -6.47, "mean_absolute_difference_as_percent_of_the_mean_size": 6.1, "mean_absolute_difference_in_changes_between_members_as_percent_of_their_mean_size": 2.1}, "LDA against r²SCAN+rVV10": {"on_each_member's_sign": {"agree": 3, "disagree": 0}, "on_each_pair's_order": {"agree": 2, "disagree": 0, "too_close_to_tell": 1}, "mean_difference": 0.333, "mean_absolute_difference_as_percent_of_the_mean_size": 0.6, "mean_absolute_difference_in_changes_between_members_as_percent_of_their_mean_size": 16.0}, "HSE06 against r²SCAN+rVV10": {"on_each_member's_sign": {"agree": 3, "disagree": 0}, "on_each_pair's_order": {"agree": 2, "disagree": 0, "too_close_to_tell": 1}, "mean_difference": -7.9, "mean_absolute_difference_as_percent_of_the_mean_size": 7.5, "mean_absolute_difference_in_changes_between_members_as_percent_of_their_mean_size": 30.9}}}, {"quantity": "the polarisation that reverses by the layered hexagonal structure, in μC/cm²", "methods_and_checks": ["DFT, from structures that the learned potential PET-MAD proposed. Each semilocal functional has its own relaxations, and any other method is a single point on those of r²SCAN+rVV10. A film is a bulk cell, strained from its own composition's stress-free wurtzite phase. The nearest checks against measurements follow, for r²SCAN+rVV10. The polarisation, against the remanent one of AlScN, AlBN, AlYN, AlGdN, GaScN and ZnMgO films: 7% off on 15 values (mark 10%); the changes are 37% off; 6 of 6 go the right way. This met our marks."], "members": [{"member": "Mg", "r²SCAN+rVV10": 134.9, "r²SCAN": 134.3, "PBEsol": 134.5, "LDA": 137.2}, {"member": "Ca", "r²SCAN+rVV10": 132.5, "r²SCAN": 131.8, "PBEsol": 132.1, "LDA": 134.7}, {"member": "Zn", "r²SCAN+rVV10": 135.7, "r²SCAN": 135.0, "PBEsol": 135.3, "LDA": 138.1}], "agreement": {"margin": 0.3, "all methods": {"on_each_member's_sign": {"agree": 3, "disagree": 0}, "on_each_pair's_order": {"agree": 3, "disagree": 0}}, "r²SCAN against r²SCAN+rVV10": {"on_each_member's_sign": {"agree": 3, "disagree": 0}, "on_each_pair's_order": {"agree": 3, "disagree": 0}, "mean_difference": -0.667, "mean_absolute_difference_as_percent_of_the_mean_size": 0.5, "mean_absolute_difference_in_changes_between_members_as_percent_of_their_mean_size": 3.1}, "PBEsol against r²SCAN+rVV10": {"on_each_member's_sign": {"agree": 3, "disagree": 0}, "on_each_pair's_order": {"agree": 3, "disagree": 0}, "mean_difference": -0.4, "mean_absolute_difference_as_percent_of_the_mean_size": 0.3, "mean_absolute_difference_in_changes_between_members_as_percent_of_their_mean_size": 0.0}, "LDA against r²SCAN+rVV10": {"on_each_member's_sign": {"agree": 3, "disagree": 0}, "on_each_pair's_order": {"agree": 3, "disagree": 0}, "mean_difference": 2.3, "mean_absolute_difference_as_percent_of_the_mean_size": 1.7, "mean_absolute_difference_in_changes_between_members_as_percent_of_their_mean_size": 6.3}}}]}